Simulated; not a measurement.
{"formula": "BaLa2O4", "space_group": "Pnma", "property": "Seebeck coefficient against doping and temperature", "of": {"carriers": "holes"}, "method": {"name": "Boltzmann equation at a constant relaxation time, on r²SCAN's bands with spin–orbit coupling", "program": "The DFT code and BoltzTraP2 26.3.1", "known_error": "In our only tests with gaps over 1 eV in r²SCAN, on three oxides and TiCoSb, whose gaps reach 2.2 eV, it fell short of all 14 measured coefficients, typically by a third. Our checks add no k-points between the lines that a note describes, so a value can occasionally be off by several times what they show, above all where many bands cross near an edge, as in a supercell."}, "notes": ["Each mass is that of one parabolic band with as many holes and the same conductivity or Seebeck coefficient.", "The values without an axis are for grains of all orientations side by side.", "While one sign of carrier conducts, the coefficient depends on how the relaxation time changes with energy, and not on its length. The second set of values has scattering in proportion to the density of states, which in doped crystals missed measurements by more, nearly always falling short, and sometimes had the wrong sign.", "Doping only moves the Fermi level in the static crystal's bands, which is crude at 10²¹ per cm³. Phonon drag and polarons are left out, and whether the crystal can be so doped or so heated isn't calculated.", "The remaining notes are on the crystal's structure and ground state.", "The gap in r²SCAN is typically 20 to 30% too narrow, by our tests."], "caution": "Some of these results are doubtful; see the notes after them.", "values": {"net_doping_per_cm3": [1e+18, 1e+19, 1e+20, 1e+21], "seebeck_coefficient_microvolt_per_K": {"300 K": [699, 501, 305, 125], "600 K": [784, 586, 388, 196], "900 K": [831, 633, 435, 240]}, "seebeck_coefficient_with_scattering_by_density_of_states_microvolt_per_K": {"300 K": [650, 452, 256, 79], "600 K": [734, 536, 338, 146], "900 K": [785, 587, 389, 194]}, "seebeck_coefficient_by_axis_microvolt_per_K": {"a": {"300 K": [670, 472, 276, 128], "600 K": [817, 619, 422, 243], "900 K": [866, 667, 469, 274]}, "b": {"300 K": [727, 528, 331, 140], "600 K": [790, 592, 393, 196], "900 K": [831, 632, 434, 237]}, "c": {"300 K": [null, null, null, null], "600 K": [null, null, null, null], "900 K": [null, null, null, null]}}, "conductivity_over_relaxation_time_1e18_per_ohm_m_s": {"300 K": [0.0057, 0.057, 0.56, 4.6], "600 K": [0.0037, 0.037, 0.36, 3.2], "900 K": [0.0027, 0.027, 0.26, 2.4]}, "conductivity_over_relaxation_time_by_axis_1e18_per_ohm_m_s": {"a": {"300 K": [0.0026, 0.026, 0.24, 1.5], "600 K": [0.0017, 0.017, 0.17, 1.6], "900 K": [0.0015, 0.015, 0.15, 1.4]}, "b": {"300 K": [0.0095, 0.095, 0.95, 9.1], "600 K": [0.007, 0.07, 0.69, 6.4], "900 K": [0.0051, 0.051, 0.51, 4.7]}, "c": {"300 K": [null, null, null, null], "600 K": [null, null, null, null], "900 K": [null, null, null, null]}}, "fermi_level_below_the_valence_band_top_eV": {"300 K": [-0.15, -0.09, -0.03, 0.04], "600 K": [-0.37, -0.25, -0.13, 0.0], "900 K": [-0.61, -0.43, -0.25, -0.06]}, "conductivity_mass_in_electron_masses": {"300 K": [4.9, 5.0, 5.1, 6.2], "600 K": [7.7, 7.7, 7.8, 8.7], "900 K": [11, 11, 11, 12]}, "seebeck_mass_in_electron_masses": {"300 K": [4.9, 4.9, 4.9, 4.8], "600 K": [4.8, 4.8, 4.7, 4.7], "900 K": [4.6, 4.6, 4.6, 4.5]}, "highest_power_factor_over_relaxation_time_1e10_W_per_m_K2_s": {"300 K": 7.7, "600 K": 13, "900 K": 14}, "doping_at_that_power_factor_per_cm3": {"300 K": 5e+20, "600 K": 1e+21, "900 K": 1e+21}, "seebeck_coefficient_at_that_power_factor_microvolt_per_K": {"300 K": 169, "600 K": 196, "900 K": 240}, "gap_of_these_bands_eV": 3.55}, "structure": {"cell": {"a": 10.715, "b": 3.703, "c": 12.652}, "sites": [["Ba", "4c", 0.2508, 0.25, 0.1456], ["La", "4c", 0.0733, 0.25, 0.8851], ["La", "4c", 0.0844, 0.25, 0.3886], ["O", "4c", 0.0684, 0.25, 0.5778], ["O", "4c", 0.2852, 0.25, 0.8219], ["O", "4c", 0.3726, 0.25, 0.5164], ["O", "4c", 0.4915, 0.25, 0.2837]], "relaxed_in": "r²SCAN", "starting_structure": "a calculated one from the Materials Project"}, "ground_state": {"method": "r²SCAN", "program": "dft", "energy_above_hull_meV_per_atom": 0, "magnetic_order": "none"}, "notes_on_the_results": {"notes": ["The bands have a gap of 3.55 eV, against a gap of 3.59 eV without spin–orbit coupling. r²SCAN puts empty f bands too low and filled ones too high, so these results would be unreliable if the narrow f bands of La lay near a band edge, which this calculation doesn't tell.", "The sums count the calculated bands' states within 1.2 eV of the band edges, with BoltzTraP2's limit on the Fermi function's argument (fd._FD_XMAX) set to 60. For the second set, our script finds the mean squared velocity at each energy in bins of 0.005 meV, on up to eight randomly shifted k-meshes.", "BoltzTraP2 interpolated the bands from 387 k-points that symmetry leaves distinct, and misses further points near the edges by about 1 meV. The crystal's lattice planes lie up to 12.7 Å apart, so each k-point near a band edge was put on a line of 16 across the zone, at right angles to those planes. As a check, the sums were repeated with lines of half as many, and with a Fourier series that is smoother from one line to the next, each time with other random shifts. That changes the given tables of Seebeck coefficients and conductivities by 5% or less, with a coefficient's size taken as at least 86 μV/K and at most 500. Any that it changes by over 5%, or doesn't give, is null, as is an axis's coefficient wherever its conductivity is. So is any mass or power factor that rests on one, or itself changes by over 10%, or whose best doping isn't settled.", "The highest power factor is sought among the dopings of 10¹⁷ to 10²¹ per cm³ that give the coefficient the carriers' own sign, and leave the Fermi level within 0.5 eV of the gap. At 600 and 900 K it is still rising at one of those limits.", "The remaining notes are on the crystal's structure and ground state.", "Learned potentials relaxed some other structures of this formula and put them higher, and DFT didn't calculate them, so one may still be lower."]}, "run_times": {"this_property": ["r²SCAN+SOC single point with band energies, 5 runs (28 atoms, 20 k-points): from 51 s (bands at 24 k-points) to 32 min (bands at 155 k-points) on 16 vCPUs, summing to 40 min.", "BoltzTraP2, band interpolation and Boltzmann transport, 3 runs (28 atoms, 32 bands): from 20 s (211 irreducible k-points) to 32 s (387 irreducible k-points) on 4 vCPUs (AMD EPYC), summing to 81 s.", "Together these used 11 vCPU-hours."]}}